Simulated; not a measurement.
{"formula": "Y3CuGeSe7", "space_group": "P6_3", "property": "point defect", "of": {"defect": "Se vacancy", "site": ["Se", "6c", 0.0938, 0.5724, 0.7456]}, "method": {"name": "DD-RSH-CAM supercell at one k-point, with the atoms held where r²SCAN left them after a search in PBEsol, and corrected for its size", "program": "VASP 6.6.1, with our DFT code for the band gap and the permittivities, and pydefect 0.10.1 for the correction", "known_error": "Seven anion vacancies' levels were 0.2 eV from measured ones on average."}, "notes": ["Only the nearest neighbours are listed, so longer bonds may be left out.", "The remaining notes are on the crystal's structure and ground state.", "r²SCAN puts Cu's and Ag's filled d levels too high, so such a compound's gap is typically 0.6 to 1.1 eV too narrow, and can close."], "caution": "Some of these results are doubtful; see the notes after them.", "values": {"host_band_gap_eV": 2.32, "stable_charges": [2, 0], "further_charges_may_be_stable": true, "transition_levels": [{"charges": "+2/0", "above_valence_band_eV": 0.91, "below_conduction_band_eV": 1.41}]}, "structure": {"cell": {"a": 10.267, "c": 6.18}, "sites": [["Y", "6c", 0.1406, 0.3573, 0], ["Cu", "2a", 0, 0, 0.4282], ["Ge", "2b", "1/3", "2/3", 0.5832], ["Se", "2b", "1/3", "2/3", 0.2038], ["Se", "6c", 0.0938, 0.5724, 0.7456], ["Se", "6c", 0.1064, 0.2615, 0.4491]], "relaxed_in": "r²SCAN", "starting_structure": "a calculated one from the Materials Project"}, "ground_state": {"method": "r²SCAN", "program": "our DFT code", "energy_above_hull_meV_per_atom": 9, "magnetic_order": "none"}, "notes_on_the_results": {"notes": ["Charges from +2 to 0 were calculated, in a supercell of 48 atoms whose images lie 10.3 Å apart. There, at one mean-value k-point, away from Γ, VASP relaxed eight defect structures with PBEsol, and then, with r²SCAN, the best at each charge that the defect held. A relaxation stops, often at its first step in the second functional, once it is predicted to gain under 4 meV more in the first or 8 meV in the second, and that gain is counted. One that runs out of steps may have up to 50 meV left. The size correction (after Kumagai and Oba) uses a static permittivity of 16.2 to 16.9 by axis. Of three sites it is on the one that is lowest at a charge of +2, by 0.56 and 0.60 eV in PBEsol. Its other charges were started only there, and on another site its levels may differ.", "VASP then ran DD-RSH-CAM on three of the defect's structures and on the perfect cell, with the atoms held. Those are the states that were stable in r²SCAN or might become so, and the hybrid hasn't tested any other charge. The valence-band top is the perfect cell's highest level, moved by r²SCAN's step from its k-point to the true top, and the gap of 2.3 eV is DD-RSH-CAM's by our DFT code. DD-RSH-CAM's share of exact exchange falls from 100% at short range to 12% at long range, which is the inverse of the crystal's electronic permittivity, and is half way between at 0.4 Å. In our tests DD-RSH-CAM gives Cu₂O its measured gap, but makes those of CuCl, CuBr and CuI 0.5 to 0.8 eV too wide.", "As the Fermi level rises through the gap, the defect's charge seems to go from +2 to 0. (+2/0) lies 0.91 eV above the valence-band top and 1.41 eV below the conduction-band bottom. It takes more than one electron at once (negative U), and there the charge +1 lies 0.43 eV higher. No negative state was found to be stable in the gap.", "Counting from the valence-band top, the study from r²SCAN's energies, in HSE06's gap of 2.1 eV, has (+2/0) at 0.58 eV. That puts (+2/0) 1.48 eV below HSE06's conduction-band bottom.", "At a charge of +2, one Ge atom nearby moves 1.1 Å away from the site, and then has 4 Se at 2.33 to 2.51 Å. At a charge of 0, its nearest Ge (at first 2.37 Å away) moves about 0.45 Å inwards.", "At a charge of +1, DD-RSH-CAM leaves a force of 0.7 eV/Å, net of any in the perfect cell, on an atom of a localised state that misses being stable by 0.43 eV, so that state might gain up to some tenths of an eV by relaxing.", "No run was made at a negative charge, since the search stops where PBEsol shows no level of the defect's own for more electrons, so such a state isn't ruled out.", "The study in r²SCAN has these doubts, which the hybrid hasn't tested. A separate search, for the crystal's doping limits, found this defect lower, with a formation energy at the valence-band top of 4.87 eV at a charge of −2, though perhaps on another site. So a stable charge or a level may be missing or wrong here."]}, "run_times": {"this_property": ["Our DFT code, r²SCAN DFPT permittivity and Born charges with their ground state (24 atoms, 45 k-points, further k-points of its own for the field's response): 85 s on 16 vCPUs (AMD EPYC).", "Our DFT code, RPA@r²SCAN dielectric matrix at one q-point with its ground state (24 atoms, 2 k-points, 2,353 empty bands, 100 eV screening cutoff): 2.2 min on 16 vCPUs (AMD EPYC).", "Our DFT code, DD-RSH-CAM single point (24 atoms, 45 k-points): 4.0 min on 32 vCPUs (AMD EPYC).", "Our DFT code, DD-RSH-CAM's screened stand-in single point with band energies (24 atoms, 45 k-points, bands at 2 k-points): 5.5 min on 32 vCPUs (AMD EPYC).", "Our DFT code, r²SCAN single point (24 atoms, 36 k-points): 33 s on 4 vCPUs (AMD EPYC).", "Our DFT code, HSE06 single point with band energies (24 atoms, 45 k-points, bands at 2 k-points): 3.8 min on 32 vCPUs (AMD EPYC).", "Our DFT code, r²SCAN single point with band energies (24 atoms, 45 k-points, bands at 4 k-points): 33 s on 4 vCPUs (AMD EPYC).", "Our DFT code, r²SCAN DFPT Γ-point phonons, permittivity and Born charges with their ground state (24 atoms, 45 k-points, further k-points of its own for the field's response): 3.3 min on 16 vCPUs (AMD EPYC).", "pydefect, finite-size charge corrections, 10 runs: 2 to 3 s each on 4 vCPUs, summing to 24 s.", "Its runs, timed or not, include those on the perfect crystal, and the semilocal search for the defect's structures."]}}